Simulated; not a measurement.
{"formula": "K2AgIn3Se6", "space_group": "C2/c", "property": "relaxed structure and ground state", "method": {"name": "PBE0", "program": "dft", "in_general": "The crystal is relaxed with density functional theory in a plane-wave PAW code, using PBE0, a hybrid functional with a quarter of exact exchange, with spin. DFT starts from a learned potential's guess (PET-MAD or PET-OMat) where that lies near the starting structure, and from the starting structure too where the guess goes far. A few collinear magnetic orders are tried wherever a moment survives, and the relaxation keeps the starting symmetry unless such an order lowers it. All this is at 0 K, for perfectly ordered crystals, without zero-point energy, spin–orbit coupling, a Hubbard U or long-range dispersion forces. Here r²SCAN relaxes each crystal first and searches its magnetic orders. PBE0 then relaxes it again on a coarser k-mesh, and its energy is corrected to the usual mesh by the change that r²SCAN shows between the two. In HSE06, where we tested it, that leaves an error of about 2 meV per atom in an insulator, and up to 20 in a metal. Where both functionals give a crystal no moments and a gap of over 0.15 eV, and r²SCAN shows that the coarser mesh displaces its structure, that is corrected in the same way.", "caveats": ["PBE0 is meant for wide gaps. In our tests, those that it put under 5 eV were 0.5 eV too wide on average, though ZnO's and AgCl's were a little too narrow."]}, "structure": {"cell": {"a": 11.853, "b": 11.825, "c": 21.468, "beta": 98.22}, "sites": [["K", "8f", 0.068, 0.1764, 0.0836], ["K", "8f", 0.1531, 0.452, 0.4163], ["Ag", "4e", 0, 0.064, 0.25], ["Ag", "4e", 0, 0.5663, 0.25], ["In", "8f", 0.0357, 0.1844, 0.8889], ["In", "8f", 0.2137, 0.4357, 0.6122], ["In", "8f", 0.2453, 0.1854, 0.75], ["Se", "8f", 0.0463, 0.3348, 0.5408], ["Se", "8f", 0.1036, 0.4272, 0.1756], ["Se", "8f", 0.1162, 0.0556, 0.6743], ["Se", "8f", 0.1429, 0.2018, 0.3248], ["Se", "8f", 0.1555, 0.0352, 0.9595], ["Se", "8f", 0.155, 0.3141, 0.826]], "relaxed_in": "PBE0", "starting_structure": "a calculated one from the Materials Project", "before_relaxation": {"space_group": "C2/c", "cell": {"a": 11.748, "b": 11.724, "c": 21.384, "beta": 98.1}, "sites": [["K", "8f", 0.0699, 0.1773, 0.0831], ["K", "8f", 0.1549, 0.4498, 0.4168], ["Ag", "4e", 0, 0.0625, 0.25], ["Ag", "4e", 0, 0.5653, 0.25], ["In", "8f", 0.0351, 0.1862, 0.8886], ["In", "8f", 0.2146, 0.4369, 0.6117], ["In", "8f", 0.2471, 0.186, 0.75], ["Se", "8f", 0.0483, 0.334, 0.5393], ["Se", "8f", 0.1006, 0.4261, 0.1748], ["Se", "8f", 0.1171, 0.0544, 0.6744], ["Se", "8f", 0.1397, 0.201, 0.3254], ["Se", "8f", 0.1564, 0.0385, 0.9609], ["Se", "8f", 0.1556, 0.3175, 0.8257]]}}, "values": {"volume_Å3_per_atom": 31.02, "density_g_per_cm3": 4.48, "formation_energy_eV_per_atom": -0.907, "band_gap_eV": 2.73, "least_direct_gap_eV": 2.73, "magnetic_order": "none"}, "notes_on_the_results": {"notes": ["Relaxed K₂AgIn₃Se₆: space group C2/c, 48 atoms in the primitive cell, 31.02 Å³ per atom, 4.48 g/cm³", "Neighbours: K1 and K2 have 7 Se at 3.37 to 3.67 Å. Ag1 and Ag2 have 4 Se at 2.68 to 2.71 Å [AgSe₄ tetrahedron, angles 105 to 116°]. In1, In2 and In3 have 4 Se at 2.58 to 2.62 Å [InSe₄ tetrahedron, angles 100 to 119°]. Se1 and Se5 have 2 In at 2.61 to 2.62 Å (106 to 107° apart) and 3 K at 3.38 to 3.67 Å. Se2, Se3, Se4 and Se6 have 2 In at 2.58 to 2.59 Å, 1 Ag at 2.68 to 2.71 Å and 2 K at 3.37 to 3.58 Å.", "Formation energy: −0.907 eV per atom, from bcc K (space group Im-3m), fcc Ag (space group Fm-3m), tetragonal In (space group I4/mmm) and trigonal Se (space group P3_121).", "Magnetism: no moments.", "r²SCAN had relaxed the crystal to 30.67 Å³ per atom.", "Band gap (PBE0): 2.73 eV, direct, at Γ. On this structure r²SCAN's gap is 1.59 eV, and direct. PBE0 is meant for wide gaps. In our tests, those that it put under 5 eV were 0.5 eV too wide on average, though ZnO's and AgCl's were a little too narrow."]}, "run_times": {"this_calculation": ["The learned potential PET-MAD, first guess at the structure, which DFT may not use (48 atoms): 10 s on 4 vCPUs (AMD EPYC).", "r²SCAN single point, 3 runs (48 atoms): from 24 s to 75 s (both of those: 36 k-points) on 16 vCPUs, summing to 2.8 min.", "r²SCAN single point (48 atoms, 4 k-points): 32 s on 4 vCPUs (Intel Xeon).", "r²SCAN relaxation (48 atoms, 9 k-points, 5 steps): 18 s on 16 vCPUs (AMD EPYC).", "PBE0 relaxation (48 atoms, 4 k-points, 4 steps): 2.1 min on 32 vCPUs (Intel Xeon).", "r²SCAN single point with band energies, 2 runs (48 atoms, 9 k-points): 36 s (bands at 5 k-points) and 2.0 min (bands at 40 k-points) on 16 vCPUs (Intel Xeon).", "PBE0 single point (48 atoms, 4 k-points): 31 s on 32 vCPUs (AMD EPYC).", "Together these used 3.0 vCPU-hours."]}}